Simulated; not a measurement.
{"formula": "CaHBr", "space_group": "P4/nmm", "property": "effective masses", "method": {"name": "r²SCAN+rVV10 without spin–orbit coupling or phonons, as the bare bands' conductivity masses, averaged over each edge's carriers at 300 K", "program": "The DFT code and BoltzTraP2 26.3.1", "known_error": "In our tests against HSE06 with spin–orbit coupling, r²SCAN's mean masses were 8% off for the electrons of 12 semiconductors and 13% off for the holes of nine, which were mostly too light."}, "notes": ["A carrier's mass is the harmonic mean over directions.", "The distance to the next band is the least at one k-point, among the states within 0.1 eV of the edge.", "The remaining notes are on the crystal's structure and ground state.", "The gap in r²SCAN+rVV10 is typically 20 to 30% too narrow, by our tests."], "values": {"electron_mass_mₑ": 0.75, "electron_masses_by_direction_mₑ": {"in the ab plane": 0.55, "along c": 2.7}, "electron_density_of_states_mass_mₑ": 0.89, "effective_density_of_conduction_states_at_300_K_per_cm3": 2.1e+19, "conduction_bottom_at": "Z", "distance_to_the_next_conduction_band_eV": 0.6, "hole_mass_mₑ": 1.1, "hole_masses_by_direction_mₑ": {"in the ab plane": 2.7, "along c": 0.47}, "hole_density_of_states_mass_mₑ": 1.5, "effective_density_of_valence_states_at_300_K_per_cm3": 4.4e+19, "valence_top_at": "Z", "distance_to_the_next_valence_band_eV": 0.07}, "structure": {"origin_choice": 2, "cell": {"a": 3.834, "c": 7.869}, "sites": [["Ca", "2c", 0.25, 0.25, 0.1637], ["H", "2a", 0.75, 0.25, 0], ["Br", "2c", 0.25, 0.25, 0.67]], "relaxed_in": "r²SCAN+rVV10", "starting_structure": "a measured one from the Crystallography Open Database"}, "ground_state": {"method": "r²SCAN+rVV10", "program": "dft", "energy_above_hull_meV_per_atom": 0, "magnetic_order": "none"}, "run_times": {"this_property": ["r²SCAN+rVV10 single point with band energies, 3 runs (6 atoms, 72 k-points): from 5 s (bands at 56 k-points) to 12 s (bands at 211 k-points) on 4 vCPUs, summing to 25 s.", "r²SCAN+rVV10 single point with band energies, 3 runs (6 atoms, 72 k-points): from 4 s to 5 s (both of those: bands at 320 k-points) on 16 vCPUs, summing to 14 s.", "BoltzTraP2, band interpolation and Boltzmann transport (6 atoms, 4 bands, 587 irreducible k-points): 21 s on 4 vCPUs (AMD EPYC).", "Together these used 6.8 vCPU-minutes."]}}